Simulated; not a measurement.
{"material": "TaB₂ on F-terminated diamond(110)", "family": "contacts to diamond", "design": {"semiconductor": "diamond", "face": "(110)", "contact": "TaB2", "termination": "F"}, "name": "TaB₂ on F-terminated diamond(110)", "semiconductor": "diamond", "semiconductor_face": "(110)", "contact": "TaB2", "contact_structure": "AlB₂ type", "contact_space_group": "P6/mmm", "spin": "none, so any magnetic order is left out", "terminating_element": "F", "segregated_element": null, "method": "Periodic cells of alternating semiconductor and contact, each with two interfaces and its own orientation of the contact, which takes the strain. The learned potential PET-MAD chose each cell's endings and arrangement. Our DFT code then relaxed all but the semiconductor's middle in r²SCAN (PAW, 480 eV). A barrier joins r²SCAN's Fermi level to the bulk's HSE06 band edges through the electrostatic potential in that middle, with spin–orbit coupling in the valence edge. It and the interface energy are means of the cell's two interfaces. The interface energy is against the bulk semiconductor and the strained contact, whose strain energy is the learned potential's, at the chemical potentials given, which are in the middle of any range that is left free, and against the pure element for any added atoms. That with no reservoir has each cell at the potentials that favour it least, of those that the two crystals allow. A relaxation has settled once its forces are under 0.12 eV/Å and the next step promises under 0.03 eV, or once they are under 0.35 eV/Å and two steps have gained under 0.03 eV.", "check_against_measurements": {"summary": "This method failed its comparison with measurements on such contacts. Against published hole barriers of 38 contacts on bare or terminated diamond, it was 0.62 eV off (root mean square), and 0.31 eV too high on average. The difference between two contacts or terminations was 0.66 eV off, which ties with the 0.67 eV of predicting none. Compounds and interface energies are unchecked. That comparison came before terminated faces were made to keep their order, and a rerun of most of those cases was no better. The calculated gap is 5.30 eV, against a measured 5.47 (as quoted by Baumann and Nemanich, Journal of Applied Physics 83, 2072, 1998). So these values are this method's, and aren't known to be a real contact's.", "properties": {}}, "notes": ["with one cell, the barrier is that of the arrangement found, and another search could give a different one", "the interface energy includes the added atoms' binding, against their own gas or crystal, so it can be negative", "every interface is clean and at 0 K; the search lets the outer 3 to 4 Å of each crystal mix, which for a reactive metal can take up most or all of the contact, as that may be only 11 Å thick", "the search is short and can miss the lowest arrangement, and the barriers have no image lowering or band bending", "the k-mesh is shifted to leave out the zone's centre, so states at a band's very edge aren't sampled; a negative barrier means that the Fermi level lies in the band, and its size is rough", "VASP supplied the band edges' small steps from the k-mesh to the true extrema, and the spin–orbit shift", "each face has one terminating atom for each of its outer atoms, and the search favoured arrangements that keep that layer on it under the contact"], "electron_barrier_eV": 0.94, "hole_barrier_eV": 4.35, "hse06_band_gap_eV": 5.3, "interface_energy_J_per_m2": -3.02, "interface_energy_with_no_reservoir_J_per_m2": -3.02, "values_are": "means over the cells", "cells_without_a_result": 0, "barrier_standard_error_eV": 0.23, "barrier_standard_error_is": "from the 0.23 eV by which such a contact's cells usually scatter", "chemical_potentials_against_the_elements_eV": {"C": 0.0, "Ta": -1.02, "B": -0.51}, "cells": [{"contact_face": "(10-11)", "contact_strains_percent": [2.5, -0.2], "area_angstrom2": 53.8, "formula": "C168B48F24Ta24", "electron_barrier_eV": 0.94, "hole_barrier_eV": 4.35, "interface_energy_J_per_m2": -3.02, "k_mesh": [4, 4, 1], "largest_force_eV_per_angstrom": 0.317, "relaxation_settled": true, "thickest_mixed_layer_angstrom": 0.0, "contact_atoms": 72, "contact_atoms_over_3.6_angstrom_from_the_semiconductors": 72, "structure_from_the_learned_potential": {"lattice_angstrom": [[5.035, 3.561, 0.0], [-5.035, 7.121, 0.0], [-0.149, 3.339, 35.255]], "species": ["B", "B", "B", "B", "Ta", "Ta", "Ta", "Ta", "B", "B", "B", "B", "B", "B", "B", "B", "Ta", "Ta", "Ta", "Ta", "B", "B", "B", "B", "F", "F", "F", "F", "F", "F", "F", "F", "F", "F", "F", "F", "C", "C", "C", "C", "C", "C", "C", "C", "C", "C", "C", "C", "C", "C", "C", "C", "C", "C", "C", "C", "C", "C", "C", "C", "C", "C", "C", "C", "C", "C", "C", "C", "C", "C", "C", "C", "C", "C", "C", "C", "C", "C", "C", "C", "C", "C", "C", "C", "C", "C", "C", "C", "C", "C", "C", "C", "C", "C", "C", "C", "C", "C", "C", "C", "C", "C", "C", "C", "C", "C", "C", "C", "C", "C", "C", "C", "C", "C", "C", "C", "C", "C", "C", "C", "C", "C", "C", "C", "C", "C", "C", "C", "C", "C", "C", "C", "C", "C", "C", "C", "C", "C", "C", "C", "C", "C", "C", "C", "C", "C", "C", "C", "C", "C", "C", "C", "C", "C", "C", "C", "C", "C", "C", "C", "C", "C", "C", "C", "C", "C", "C", "C", "C", "C", "C", "C", "C", "C", "C", "C", "C", "C", "C", "C", "C", "C", "C", "C", "C", "C", "C", "C", "C", "C", "C", "C", "C", "C", "C", "C", "C", "C", "C", "C", "C", "C", "C", "C", "F", "F", "F", "F", "F", "F", "F", "F", "F", "F", "F", "F", "B", "B", "B", "B", "Ta", "Ta", "Ta", "Ta", "B", "B", "B", "B", "B", "B", "B", "B", "Ta", "Ta", "Ta", "Ta", "B", "B", "B", "B", "B", "B", "B", "B", "Ta", "Ta", "Ta", "Ta", "B", "B", "B", "B", "B", "B", "B", "B", "Ta", "Ta", "Ta", "Ta", "B", "B", "B", "B"], "cartesian_positions_angstrom": [[0.388, 2.517, -14.851], [-3.388, 5.188, -14.851], [-0.871, 6.968, -14.85], [2.906, 4.298, -14.848], [1.481, 6.312, -14.536], [2.739, 1.862, -14.535], [0.223, 0.081, -14.535], [-1.037, 4.532, -14.535], [0.042, 8.348, -14.167], [1.301, 3.898, -14.165], [-1.217, 2.116, -14.164], [-2.475, 6.567, -14.164], [-0.621, 9.287, -12.55], [0.637, 4.837, -12.551], [-1.879, 3.055, -12.551], [-3.138, 7.506, -12.549], [0.472, 2.401, -12.541], [-3.308, 5.068, -12.539], [-0.785, 6.855, -12.535], [2.99, 4.18, -12.532], [-2.253, 8.922, -12.174], [1.524, 6.252, -12.173], [-4.768, 7.141, -12.169], [-0.994, 4.472, -12.169], [1.271, 8.5, -9.376], [1.253, 4.934, -9.372], [3.787, 4.936, -9.376], [-1.272, 8.493, -9.378], [2.523, 6.634, -9.37], [0.001, 3.093, -9.385], [-0.01, 10.195, -9.36], [-0.001, 6.65, -9.375], [-2.506, 6.65, -9.373], [2.517, 3.086, -9.354], [1.258, 1.379, -9.367], [-1.262, 4.943, -9.36], [1.262, 7.984, -8.121], [1.261, 4.425, -8.118], [-1.258, 7.991, -8.118], [-0.0, 7.156, -8.116], [0.004, 0.028, -8.109], [3.784, 4.434, -8.115], [0.002, 3.586, -8.123], [-2.509, 3.591, -8.115], [2.523, 3.597, -8.1], [-3.776, 7.992, -8.11], [-2.516, 7.155, -8.113], [-1.251, 4.43, -8.113], [0.002, 9.78, -6.91], [-1.261, 8.92, -6.914], [1.263, 5.355, -6.916], [2.519, 6.222, -6.915], [-3.771, 5.354, -6.92], [0.006, 6.223, -6.917], [-2.516, 6.221, -6.917], [-1.256, 1.796, -6.908], [0.005, 2.657, -6.924], [2.515, 2.661, -6.906], [-1.255, 5.36, -6.915], [1.263, 1.795, -6.913], [0.003, 7.122, -5.655], [2.52, 7.13, -5.661], [1.258, 4.456, -5.656], [-1.256, 8.016, -5.66], [-2.51, 7.123, -5.659], [0.009, 10.685, -5.654], [-1.258, 4.455, -5.66], [0.0, 3.562, -5.666], [1.257, 8.015, -5.66], [-3.767, 8.014, -5.659], [3.78, 4.446, -5.654], [2.515, 3.564, -5.649], [-1.256, 1.783, -4.405], [-0.0, 9.794, -4.403], [-1.261, 5.34, -4.404], [1.265, 5.345, -4.401], [2.517, 2.667, -4.399], [-2.519, 6.232, -4.406], [-3.78, 5.344, -4.401], [0.001, 6.227, -4.402], [2.524, 6.237, -4.408], [1.256, 1.782, -4.404], [0.0, 2.678, -4.407], [-1.259, 8.903, -4.403], [-2.518, 7.121, -3.147], [1.259, 8.011, -3.147], [2.518, 3.561, -3.147], [-3.777, 8.011, -3.147], [0.0, 3.561, -3.147], [3.777, 4.451, -3.147], [0.0, 7.121, -3.147], [-1.259, 4.451, -3.147], [0.0, 0.0, -3.147], [-1.259, 8.011, -3.147], [-2.518, 3.561, -3.147], [1.259, 4.451, -3.147], [-1.259, 8.902, -1.888], [-2.518, 6.231, -1.888], [3.777, 5.341, -1.888], [2.518, 2.67, -1.888], [1.259, 5.341, -1.888], [0.0, 2.67, -1.888], [-3.777, 5.341, -1.888], [0.0, 6.231, -1.888], [1.259, 1.78, -1.888], [0.0, 9.792, -1.888], [-1.259, 5.341, -1.888], [2.518, 6.231, -1.888], [0.0, 0.0, -0.629], [-1.259, 8.011, -0.629], [0.0, 3.561, -0.629], [3.777, 4.451, -0.629], [-2.518, 3.561, -0.629], [1.259, 4.451, -0.629], [-2.518, 7.121, -0.629], [1.259, 8.011, -0.629], [2.518, 3.561, -0.629], [1.259, 0.89, -0.629], [0.0, 7.121, -0.629], [-1.259, 4.451, -0.629], [1.259, 1.78, 0.629], [0.0, 9.792, 0.629], [1.259, 5.341, 0.629], [0.0, 2.67, 0.629], [-1.259, 5.341, 0.629], [2.518, 6.231, 0.629], [-1.259, 8.902, 0.629], [-2.518, 6.231, 0.629], [-1.259, 1.78, 0.629], [2.518, 2.67, 0.629], [-3.777, 5.341, 0.629], [0.0, 6.231, 0.629], [2.518, 3.561, 1.888], [1.259, 0.89, 1.888], [-2.518, 3.561, 1.888], [1.259, 4.451, 1.888], [0.0, 7.121, 1.888], [-1.259, 4.451, 1.888], [0.0, 0.0, 1.888], [-1.259, 8.011, 1.888], [0.0, 3.561, 1.888], [3.777, 4.451, 1.888], [-2.518, 7.121, 1.888], [1.259, 8.011, 1.888], [-1.259, 1.78, 3.147], [2.518, 2.67, 3.147], [-1.259, 5.341, 3.147], [2.518, 6.231, 3.147], [-3.777, 5.341, 3.147], [0.0, 6.231, 3.147], [1.259, 1.78, 3.147], [0.0, 9.792, 3.147], [1.259, 5.341, 3.147], [0.0, 2.67, 3.147], [-1.259, 8.902, 3.147], [-2.518, 6.231, 3.147], [1.261, 4.45, 4.405], [3.776, 4.455, 4.408], [0.002, 0.004, 4.402], [0.003, 7.123, 4.4], [-2.514, 3.564, 4.406], [-3.773, 8.011, 4.401], [0.003, 3.558, 4.404], [2.52, 3.558, 4.406], [1.263, 8.012, 4.4], [-1.258, 8.008, 4.403], [-2.517, 7.121, 4.402], [-1.254, 4.447, 4.402], [1.264, 5.342, 5.662], [-1.26, 1.783, 5.666], [2.519, 6.236, 5.659], [0.002, 9.796, 5.66], [2.524, 2.667, 5.664], [1.262, 1.779, 5.656], [0.0, 6.229, 5.656], [0.002, 2.666, 5.654], [-1.252, 8.899, 5.654], [-3.774, 5.344, 5.655], [-2.51, 6.23, 5.655], [-1.257, 5.338, 5.654], [3.78, 4.444, 6.919], [0.008, 3.569, 6.908], [-3.774, 7.99, 6.91], [0.002, 7.129, 6.916], [1.265, 4.438, 6.918], [-0.004, 0.012, 6.925], [1.254, 8.001, 6.91], [2.525, 3.576, 6.92], [-1.256, 7.999, 6.913], [-2.514, 3.587, 6.916], [-1.247, 4.438, 6.915], [-2.513, 7.128, 6.917], [-1.26, 1.821, 8.103], [1.267, 1.801, 8.104], [-3.777, 5.362, 8.112], [0.011, 6.2, 8.115], [-2.514, 6.194, 8.116], [0.01, 2.64, 8.104], [0.004, 9.763, 8.13], [2.523, 2.641, 8.117], [2.521, 6.218, 8.116], [-1.256, 8.924, 8.121], [1.272, 5.372, 8.116], [-1.249, 5.37, 8.113], [3.778, 4.856, 9.352], [1.251, 1.283, 9.352], [-0.004, 6.709, 9.369], [1.25, 8.409, 9.364], [0.006, 3.141, 9.364], [-2.513, 6.713, 9.372], [2.538, 6.722, 9.374], [-1.25, 8.421, 9.382], [2.521, 3.158, 9.372], [0.0, 10.27, 9.393], [1.259, 4.862, 9.38], [-1.233, 4.865, 9.377], [-3.279, 5.491, 12.156], [0.496, 2.822, 12.156], [3.014, 4.602, 12.16], [-0.762, 7.272, 12.162], [2.81, 2.226, 12.511], [-0.97, 4.896, 12.518], [1.552, 6.671, 12.518], [0.29, 0.441, 12.522], [-1.136, 2.46, 12.531], [-2.396, 6.912, 12.535], [1.381, 4.24, 12.534], [0.124, 8.69, 12.535], [-3.057, 7.849, 14.149], [0.719, 5.177, 14.151], [-1.798, 3.397, 14.15], [-0.54, 9.627, 14.15], [0.541, 2.759, 14.52], [-3.236, 5.43, 14.521], [3.059, 4.539, 14.52], [-0.718, 7.209, 14.521], [2.89, 2.107, 14.833], [1.632, 6.557, 14.834], [-0.886, 4.777, 14.835], [0.373, 0.326, 14.835], [-0.298, 1.275, 16.234], [2.22, 3.055, 16.234], [-1.557, 5.725, 16.234], [0.961, 7.506, 16.234], [0.793, 5.072, 16.575], [-1.725, 3.291, 16.575], [-0.466, 9.522, 16.575], [-2.983, 7.742, 16.575], [0.634, 2.627, 16.931], [3.152, 4.407, 16.931], [-0.625, 7.077, 16.932], [-3.143, 5.297, 16.931], [-0.022, 3.555, 18.31], [2.495, 5.336, 18.31], [-1.281, 8.006, 18.311], [-3.799, 6.226, 18.31], [1.078, 7.34, 18.663], [-1.44, 5.559, 18.663], [-0.181, 1.108, 18.662], [2.337, 2.889, 18.663], [0.91, 4.907, 19.008], [-1.607, 3.127, 19.008], [-0.349, 9.358, 19.008], [-2.866, 7.577, 19.007]]}, "structure_relaxed_in_r2scan": {"lattice_angstrom": [[5.035, 3.561, 0.0], [-5.035, 7.121, 0.0], [-0.146, 3.335, 36.246]], "species": ["B", "B", "B", "B", "Ta", "Ta", "Ta", "Ta", "B", "B", "B", "B", "B", "B", "B", "B", "Ta", "Ta", "Ta", "Ta", "B", "B", "B", "B", "F", "F", "F", "F", "F", "F", "F", "F", "F", "F", "F", "F", "C", "C", "C", "C", "C", "C", "C", "C", "C", "C", "C", "C", "C", "C", "C", "C", "C", "C", "C", "C", "C", "C", "C", "C", "C", "C", "C", "C", "C", "C", "C", "C", "C", "C", "C", "C", "C", "C", "C", "C", "C", "C", "C", "C", "C", "C", "C", "C", "C", "C", "C", "C", "C", "C", "C", "C", "C", "C", "C", "C", "C", "C", "C", "C", "C", "C", "C", "C", "C", "C", "C", "C", "C", "C", "C", "C", "C", "C", "C", "C", "C", "C", "C", "C", "C", "C", "C", "C", "C", "C", "C", "C", "C", "C", "C", "C", "C", "C", "C", "C", "C", "C", "C", "C", "C", "C", "C", "C", "C", "C", "C", "C", "C", "C", "C", "C", "C", "C", "C", "C", "C", "C", "C", "C", "C", "C", "C", "C", "C", "C", "C", "C", "C", "C", "C", "C", "C", "C", "C", "C", "C", "C", "C", "C", "C", "C", "C", "C", "C", "C", "C", "C", "C", "C", "C", "C", "C", "C", "C", "C", "C", "C", "C", "C", "C", "C", "C", "C", "F", "F", "F", "F", "F", "F", "F", "F", "F", "F", "F", "F", "B", "B", "B", "B", "Ta", "Ta", "Ta", "Ta", "B", "B", "B", "B", "B", "B", "B", "B", "Ta", "Ta", "Ta", "Ta", "B", "B", "B", "B", "B", "B", "B", "B", "Ta", "Ta", "Ta", "Ta", "B", "B", "B", "B", "B", "B", "B", "B", "Ta", "Ta", "Ta", "Ta", "B", "B", "B", "B"], "cartesian_positions_angstrom": [[0.38, 2.523, -15.371], [-3.397, 5.194, -15.371], [-0.879, 6.974, -15.371], [2.898, 4.304, -15.371], [1.47, 6.322, -15.058], [2.729, 1.872, -15.059], [0.211, 0.091, -15.059], [-1.048, 4.542, -15.058], [0.026, 8.365, -14.686], [1.285, 3.914, -14.686], [-1.233, 2.134, -14.686], [-2.492, 6.585, -14.686], [-0.614, 9.27, -13.045], [0.645, 4.82, -13.044], [-1.873, 3.039, -13.043], [-3.132, 7.49, -13.044], [0.468, 2.4, -13.066], [-3.309, 5.07, -13.065], [-0.791, 6.85, -13.065], [2.985, 4.18, -13.064], [-2.244, 8.905, -12.667], [1.533, 6.234, -12.666], [-4.761, 7.124, -12.666], [-0.985, 4.454, -12.666], [1.266, 8.495, -9.363], [1.259, 4.933, -9.369], [3.777, 4.939, -9.363], [-1.262, 8.49, -9.368], [2.506, 6.642, -9.366], [0.005, 3.077, -9.361], [-0.008, 10.205, -9.366], [-0.006, 6.646, -9.36], [-2.519, 6.651, -9.368], [2.513, 3.084, -9.358], [1.257, 1.373, -9.359], [-1.257, 4.928, -9.36], [1.256, 7.986, -8.123], [1.258, 4.427, -8.125], [-1.259, 7.983, -8.125], [-0.001, 7.148, -8.118], [-0.007, 0.029, -8.122], [3.773, 4.428, -8.123], [-0.0, 3.592, -8.122], [-2.522, 3.589, -8.123], [2.516, 3.59, -8.116], [-3.781, 7.984, -8.118], [-2.52, 7.152, -8.122], [-1.262, 4.424, -8.116], [-0.0, 9.78, -6.925], [-1.26, 8.914, -6.928], [1.259, 5.354, -6.924], [2.517, 6.221, -6.925], [-3.776, 5.356, -6.924], [-0.001, 6.217, -6.92], [-2.518, 6.223, -6.923], [-1.26, 1.795, -6.924], [-0.001, 2.662, -6.924], [2.518, 2.658, -6.92], [-1.261, 5.354, -6.919], [1.258, 1.794, -6.922], [-0.0, 7.118, -5.663], [2.513, 7.121, -5.667], [1.257, 4.452, -5.666], [-1.254, 8.015, -5.669], [-2.514, 7.123, -5.664], [-0.002, 10.683, -5.668], [-1.261, 4.451, -5.662], [-0.002, 3.562, -5.664], [1.255, 8.013, -5.667], [-3.776, 8.01, -5.667], [3.774, 4.452, -5.668], [2.516, 3.563, -5.664], [-1.259, 1.777, -4.406], [-0.003, 9.794, -4.408], [-1.26, 5.343, -4.404], [1.264, 5.34, -4.405], [2.516, 2.672, -4.406], [-2.522, 6.23, -4.405], [-3.781, 5.339, -4.406], [0.003, 6.228, -4.403], [2.521, 6.234, -4.406], [1.257, 1.778, -4.408], [-0.001, 2.671, -4.406], [-1.261, 8.9, -4.406], [-2.518, 7.121, -3.147], [1.259, 8.011, -3.147], [2.518, 3.561, -3.147], [-3.777, 8.011, -3.147], [0.0, 3.561, -3.147], [3.777, 4.451, -3.147], [0.0, 7.121, -3.147], [-1.259, 4.451, -3.147], [0.0, 0.0, -3.147], [-1.259, 8.011, -3.147], [-2.518, 3.561, -3.147], [1.259, 4.451, -3.147], [-1.259, 8.902, -1.888], [-2.518, 6.231, -1.888], [3.777, 5.341, -1.888], [2.518, 2.67, -1.888], [1.259, 5.341, -1.888], [0.0, 2.67, -1.888], [-3.777, 5.341, -1.888], [0.0, 6.231, -1.888], [1.259, 1.78, -1.888], [0.0, 9.792, -1.888], [-1.259, 5.341, -1.888], [2.518, 6.231, -1.888], [0.0, 0.0, -0.629], [-1.259, 8.011, -0.629], [0.0, 3.561, -0.629], [3.777, 4.451, -0.629], [-2.518, 3.561, -0.629], [1.259, 4.451, -0.629], [-2.518, 7.121, -0.629], [1.259, 8.011, -0.629], [2.518, 3.561, -0.629], [1.259, 0.89, -0.629], [0.0, 7.121, -0.629], [-1.259, 4.451, -0.629], [1.259, 1.78, 0.629], [0.0, 9.792, 0.629], [1.259, 5.341, 0.629], [0.0, 2.67, 0.629], [-1.259, 5.341, 0.629], [2.518, 6.231, 0.629], [-1.259, 8.902, 0.629], [-2.518, 6.231, 0.629], [-1.259, 1.78, 0.629], [2.518, 2.67, 0.629], [-3.777, 5.341, 0.629], [0.0, 6.231, 0.629], [2.518, 3.561, 1.888], [1.259, 0.89, 1.888], [-2.518, 3.561, 1.888], [1.259, 4.451, 1.888], [0.0, 7.121, 1.888], [-1.259, 4.451, 1.888], [0.0, 0.0, 1.888], [-1.259, 8.011, 1.888], [0.0, 3.561, 1.888], [3.777, 4.451, 1.888], [-2.518, 7.121, 1.888], [1.259, 8.011, 1.888], [-1.259, 1.78, 3.147], [2.518, 2.67, 3.147], [-1.259, 5.341, 3.147], [2.518, 6.231, 3.147], [-3.777, 5.341, 3.147], [0.0, 6.231, 3.147], [1.259, 1.78, 3.147], [0.0, 9.792, 3.147], [1.259, 5.341, 3.147], [0.0, 2.67, 3.147], [-1.259, 8.902, 3.147], [-2.518, 6.231, 3.147], [1.26, 4.452, 4.406], [3.775, 4.452, 4.406], [-0.004, -0.004, 4.407], [-0.004, 7.122, 4.405], [-2.516, 3.561, 4.405], [-3.782, 8.011, 4.404], [0.003, 3.558, 4.407], [2.517, 3.558, 4.407], [1.258, 8.01, 4.405], [-1.266, 8.011, 4.405], [-2.525, 7.118, 4.407], [-1.255, 4.451, 4.404], [1.253, 5.338, 5.668], [-1.263, 1.78, 5.664], [2.512, 6.229, 5.663], [-0.001, 9.791, 5.669], [2.515, 2.67, 5.668], [1.257, 1.78, 5.663], [-0.006, 6.23, 5.663], [-0.002, 2.669, 5.666], [-1.261, 8.901, 5.666], [-3.776, 5.341, 5.663], [-2.517, 6.234, 5.67], [-1.263, 5.336, 5.667], [3.773, 4.441, 6.924], [-0.006, 3.57, 6.924], [-3.778, 8.0, 6.922], [-0.002, 7.13, 6.923], [1.254, 4.434, 6.925], [-0.002, 0.014, 6.924], [1.254, 8.002, 6.921], [2.515, 3.573, 6.925], [-1.258, 8.001, 6.925], [-2.526, 3.57, 6.922], [-1.266, 4.436, 6.926], [-2.518, 7.135, 6.928], [-1.265, 1.807, 8.123], [1.252, 1.806, 8.122], [-3.781, 5.371, 8.118], [-0.004, 6.202, 8.122], [-2.52, 6.202, 8.123], [-0.006, 2.642, 8.121], [-0.006, 9.763, 8.119], [2.508, 2.645, 8.124], [2.512, 6.204, 8.122], [-1.267, 8.932, 8.122], [1.255, 5.367, 8.12], [-1.262, 5.367, 8.124], [3.778, 4.86, 9.366], [1.25, 1.294, 9.364], [-0.003, 6.711, 9.364], [1.261, 8.427, 9.362], [-0.007, 3.15, 9.364], [-2.517, 6.701, 9.37], [2.504, 6.702, 9.369], [-1.267, 8.427, 9.367], [2.505, 3.164, 9.363], [-0.008, 10.268, 9.365], [1.26, 4.861, 9.364], [-1.26, 4.873, 9.372], [-3.298, 5.511, 12.6], [0.479, 2.841, 12.6], [2.997, 4.621, 12.601], [-0.779, 7.291, 12.601], [2.803, 2.225, 12.996], [-0.974, 4.896, 12.997], [1.544, 6.675, 12.997], [0.286, 0.444, 12.998], [-1.15, 2.475, 12.979], [-2.409, 6.926, 12.978], [1.368, 4.255, 12.979], [0.109, 8.706, 12.981], [-3.049, 7.831, 14.617], [0.727, 5.16, 14.617], [-1.79, 3.38, 14.617], [-0.532, 9.611, 14.617], [0.542, 2.752, 14.991], [-3.235, 5.422, 14.991], [3.059, 4.532, 14.991], [-0.717, 7.203, 14.991], [2.891, 2.101, 15.302], [1.632, 6.551, 15.303], [-0.886, 4.771, 15.302], [0.373, 0.32, 15.303], [-0.294, 1.265, 16.689], [2.223, 3.045, 16.689], [-1.553, 5.715, 16.689], [0.964, 7.496, 16.689], [0.792, 5.07, 17.057], [-1.726, 3.29, 17.057], [-0.467, 9.521, 17.057], [-2.985, 7.74, 17.057], [0.63, 2.628, 17.399], [3.148, 4.408, 17.399], [-0.629, 7.078, 17.399], [-3.147, 5.298, 17.399], [-0.024, 3.552, 18.779], [2.494, 5.332, 18.779], [-1.282, 8.003, 18.779], [-3.8, 6.222, 18.779], [1.074, 7.341, 19.12], [-1.444, 5.56, 19.12], [-0.185, 1.11, 19.12], [2.333, 2.89, 19.12], [0.901, 4.914, 19.49], [-1.616, 3.134, 19.489], [-0.358, 9.365, 19.49], [-2.875, 7.585, 19.49]]}}], "run_times": ["structure search with the learned potential PET-MAD, 6 runs (198 to 301 atoms): 1,128 to 2,177 s each on 16 vCPUs (AMD EPYC, Intel Xeon).", "r²SCAN relaxation in our DFT code (264 atoms): 498 s on 16 vCPUs (AMD EPYC).", "r²SCAN single point in our DFT code (264 atoms): 614 s on 16 vCPUs (AMD EPYC)."]}